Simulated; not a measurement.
{"formula": "Bi3In4S10", "space_group": "P-1", "property": "point defect", "of": {"defect": "Br on S's site", "site": ["S", "2i", 0.3686, 0.5193, 0.8976]}, "method": {"name": "HSE06 supercell at one k-point, with the atoms held where r²SCAN left them after a search in PBEsol, and corrected for its size", "program": "VASP 6.6.1, with our DFT code for the band gap and the permittivities, and pydefect 0.10.1 for the correction"}, "notes": ["Charges from +1 to −1 were calculated, in a supercell of 136 atoms whose images lie 14.0 Å apart. There, at one mean-value k-point, away from Γ, VASP relaxed 14 defect structures with PBEsol, and then, with r²SCAN, the best at each charge that the defect held. A relaxation stops, often at its first step in the second functional, once it is predicted to gain under 4 meV more in the first or 8 meV in the second, and that gain is counted. One that runs out of steps may have up to 50 meV left. The size correction (after Kumagai and Oba) uses a static permittivity of 32 to 62 by axis. Of three sites it is on the one that is lowest at a charge of +1, by 0.07 and 0.31 eV in PBEsol. Its other charges were started only there, and on another site its levels may differ. Of the 40 sites that S has, only three were calculated.", "Only the nearest neighbours are listed, so longer bonds may be left out.", "The remaining notes are on the crystal's structure and ground state.", "Without spin–orbit coupling, the gap in r²SCAN of a compound of Pb, Bi or Po can be far wider than the real one, as it is in PbTe and Bi₂Te₃.", "With spin–orbit coupling a gap in r²SCAN is usually too narrow, so it needn't be nearer the real one than the gap without."], "caution": "The crystal's structure or ground state is in some doubt; see the notes after the results.", "values": {"host_band_gap_eV": 1.58, "stable_charges": [1, -1], "transition_levels": [{"charges": "+1/-1", "above_valence_band_eV": 1.31, "below_conduction_band_eV": 0.27}]}, "structure": {"cell": {"a": 7.705, "b": 11.677, "c": 17.923, "alpha": 82.18, "beta": 89.96, "gamma": 89.96}, "sites": [["Bi", "2i", 0.0764, 0.247, 0.1163], ["Bi", "2i", 0.1242, 0.4443, 0.8117], ["Bi", "2i", 0.1271, 0.3099, 0.3659], ["Bi", "2i", 0.3276, 0.751, 0.8837], ["Bi", "2i", 0.3748, 0.5397, 0.1894], ["Bi", "2i", 0.3763, 0.6893, 0.6342], ["In", "2i", 0.1254, 0.0892, 0.7618], ["In", "2i", 0.125, 0.4026, 0.5798], ["In", "2i", 0.1248, 0.957, 0.4153], ["In", "2i", 0.1286, 0.8754, 0.0598], ["In", "2i", 0.3745, 0.0435, 0.5842], ["In", "2i", 0.375, 0.5993, 0.4199], ["In", "2i", 0.3759, 0.9161, 0.2372], ["In", "2i", 0.3786, 0.1277, 0.9457], ["S", "2i", 0.1198, 0.2622, 0.9715], ["S", "2i", 0.1198, 0.4789, 0.1022], ["S", "2i", 0.1225, 0.0453, 0.2725], ["S", "2i", 0.1244, 0.6678, 0.7405], ["S", "2i", 0.1252, 0.1859, 0.6188], ["S", "2i", 0.125, 0.6173, 0.5235], ["S", "2i", 0.1253, 0.8974, 0.5603], ["S", "2i", 0.1249, 0.9797, 0.9133], ["S", "2i", 0.1261, 0.7807, 0.1971], ["S", "2i", 0.1268, 0.543, 0.3305], ["S", "2i", 0.3686, 0.5193, 0.8976], ["S", "2i", 0.3702, 0.7327, 0.0278], ["S", "2i", 0.3723, 0.9556, 0.7275], ["S", "2i", 0.3753, 0.1028, 0.4391], ["S", "2i", 0.3747, 0.2196, 0.8069], ["S", "2i", 0.3753, 0.3836, 0.4767], ["S", "2i", 0.3765, 0.0178, 0.0863], ["S", "2i", 0.3756, 0.3215, 0.257], ["S", "2i", 0.3763, 0.4563, 0.67], ["S", "2i", 0.3756, 0.8163, 0.3804]], "relaxed_in": "r²SCAN", "starting_structure": "a calculated one from the Materials Project"}, "ground_state": {"method": "r²SCAN", "program": "our DFT code", "energy_above_hull_meV_per_atom": 9, "magnetic_order": "none"}, "notes_on_the_results": {"notes": ["VASP then ran HSE06 on three of the defect's structures and on the perfect cell, with the atoms held. Those are the states that were stable in r²SCAN or might become so, and the hybrid hasn't tested any other charge. The valence-band top is the perfect cell's highest level, moved by r²SCAN's step from its k-point to the true top, and the gap of 1.6 eV is HSE06's by our DFT code. These values leave out spin–orbit coupling, which narrows the ground state's gap by 0.28 eV.", "As the Fermi level rises through the gap, the defect's charge goes from +1 to −1. (+1/−1) lies 1.31 eV above the valence-band top and 0.27 eV below the conduction-band bottom. It takes more than one electron at once (negative U), and there the charge 0 lies 0.27 eV higher by a hydrogen-like estimate.", "Counting from the valence-band top, the study from r²SCAN's energies, in the same gap, has (+1/−1) at 1.36 eV.", "At a charge of +1, it has 3 Bi at 2.93 to 3.14 Å, where S had 3 Bi at 2.66 to 2.70 Å. At a charge of −1, it has 2 Bi at 2.72 to 2.95 Å and 1 S at 3.11 Å, where S had 3 Bi at 2.66 to 2.70 Å (of which 1 Bi is now 3.81 Å away), and lies 1.2 Å off the site.", "The remaining notes are on the crystal's structure and ground state.", "The crystal's relaxation began in space group P1 with 68 atoms in the primitive cell, and ended within 0.03 Å of the higher symmetry of space group P-1.", "The ground state's band edges weren't searched for again with spin–orbit coupling, so its gap with that may be too wide."], "on_the_method": {"known_error": "Twenty donors' levels were 0.13 eV from measured ones on average, but the eight deeper than 0.1 eV were 0.3 off and the worst 1.2."}}, "run_times": {"this_property": ["Our DFT code, r²SCAN single point, 2 runs (68 atoms): 26 s (8 k-points) and 80 s (30 k-points) on 16 vCPUs (Intel Xeon).", "Our DFT code, HSE06 single point with band energies (68 atoms, 4 k-points, bands at 3 k-points): 3.8 h on 32 vCPUs (Intel Xeon).", "Our DFT code, r²SCAN single point with band energies (68 atoms, 18 k-points, bands at 4 k-points): 94 s on 16 vCPUs (Intel Xeon).", "Our DFT code, r²SCAN DFPT Γ-point phonons, permittivity and Born charges with their ground state (68 atoms, 12 k-points, further k-points of its own for the field's response): 79 min on 16 vCPUs (Intel Xeon).", "pydefect, finite-size charge corrections, 21 runs: 2 to 9 s each on 4 vCPUs, summing to 59 s.", "Its runs, timed or not, include those on the perfect crystal, and the semilocal search for the defect's structures."]}}